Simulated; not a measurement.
{"formula": "TiVO4", "space_group": "I4_1md", "property": "magnetic ground state among collinear orders", "method": {"name": "r²SCAN+U (U = 1.4 eV on Ti and 1 eV on V)", "program": "dft", "known_error": "On oxides and halides with a U in our tests, it told rightly whether a magnet has a net moment or is an antiferromagnet in 158 of 184, missed measured ordered moments by 0.3 μB on average, and gave an order to 10 of 11 that really have none. Its competing phases and elements may have used one too. Put on one zero, their energies agreed within 0.13 meV per atom in nine of ten, but about one magnetic run in fifty ended in another state."}, "notes": ["The moments are spins alone, and a site's is that within a sphere whose radius is about 0.4 of its atom's shortest bond.", "A label such as O2 counts that element's sites, in the structure's order.", "A U can give moments to a compound with one d electron that really has none, as it does the metal SrVO₃, and VO₂, whose ions really pair."], "caution": "Some of these results are doubtful; see the notes after them.", "values": {"magnetic_order": "ferromagnetic", "kind_of_order_is_decided_in_this_method": false, "net_moment_μB_per_formula_unit": 1.0, "magnetisation_T": 0.19, "site_moments_μB": {"V": 0.82, "O2": -0.04}, "list_of_orders": [{"order": "parallel spins", "energy_meV_per_magnetic_atom": 0}, {"order": "spins opposed in 1/4 of the V–V pairs at 3.53 Å, half at 5.41 Å and all at 5.94 Å", "energy_meV_per_magnetic_atom": 0.7}, {"order": "spins opposed in half of the V–V pairs at 3.53 Å, half at 5.41 Å and none at 5.94 Å", "energy_meV_per_magnetic_atom": 3.8}, {"order": "spins opposed in half of the V–V pairs at 3.53 Å, half at 5.41 Å and all at 5.94 Å", "energy_meV_per_magnetic_atom": 4.0}, {"order": "spins opposed in all of the V–V pairs at 3.53 Å, none at 5.41 Å and none at 5.94 Å", "energy_meV_per_magnetic_atom": 14.4}]}, "structure": {"cell": {"a": 6.401, "c": 5.936}, "sites": [["Ti", "4a", 0, 0, 0], ["V", "4a", 0, 0, 0.4961], ["O", "8b", 0, 0.1953, 0.2466], ["O", "8b", 0, 0.2046, 0.7482]], "relaxed_in": "r²SCAN+U (U = 1.4 eV on Ti and 1 eV on V)", "starting_structure": "a calculated one from the Alexandria database"}, "ground_state": {"method": "r²SCAN+U", "program": "dft", "energy_above_hull_meV_per_atom": 21}, "notes_on_the_results": {"notes": ["By their coarse meshes of k-points, the list's energies can be several meV off.", "Another structure of this formula, one from Alexandria in space group C2/m, lies 16 meV per atom below the crystal.", "The magnetic order is undecided, since the lowest states are too close to rank with confidence. One of them has opposed spins and no net moment, and the values are for another.", "This is the lowest state found from eight collinear starts. The list's distances and energies, per V, are from rougher runs with fewer k-points, on the structure relaxed from parallel spins. With the full k-points, and relaxed only where that promised a gain, the best other state lies 0.8 meV per V higher. The gap depends on the order: in r²SCAN+U and on the same k-points, another state, with opposed spins and no net moment, has a gap that is 0.22 eV wider. In the rougher runs, an opposed order at +3.8 meV per V has a gap in r²SCAN+U that is 0.27 eV wider than parallel spins'. The list leaves out further states, from +7.6 up.", "The electrons with a U may settle in several states, and this is the lowest that a search found in this cell."]}}